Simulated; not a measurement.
{"formula": "Y2SiO5", "space_group": "C2/c", "property": "point defect", "of": {"defect": "Al on Si's site"}, "method": {"name": "r²SCAN supercell at one k-point, searched from several starting structures in PBEsol, corrected for its size, and set against HSE06's band edges, with the energies of the states that are stable or nearly so from a larger supercell of 192 atoms", "program": "VASP 6.6.1, with our DFT code for the band edges and the permittivity, and pydefect 0.10.1 for the correction", "known_error": "Twenty-four acceptors' levels were 0.26 eV from measured ones on average, and mostly too deep, and localised holes were up to 0.8 eV too deep; formation energies were 0.5 eV off for Schottky and Frenkel pairs, nearly all in halides, and a like calculation of neutral oxygen vacancies was 0.8 eV off; those tests had no larger supercell, with which 21 acceptors' error fell from 0.22 to 0.16 eV."}, "notes": ["Charges from +3 to −1 were calculated, in a supercell of 96 atoms whose images lie 10.4 Å apart. There, at one mean-value k-point, away from Γ, VASP relaxed 33 defect structures with PBEsol, and then, with r²SCAN, the best at each charge that the defect held. A relaxation stops, often at its first step in the second functional, once it is predicted to gain under 4 meV more in the first or 8 meV in the second, and that gain is counted. One that runs out of steps may have up to 50 meV left. The size correction (after Kumagai and Oba) uses a static permittivity of 10.0 to 12.0 by axis.", "The remaining notes are on the crystal's structure and ground state.", "The gap in r²SCAN is typically 20 to 30% too narrow, by our tests."], "caution": "Some of these results are doubtful; see the notes after them.", "values": {"host_band_gap_eV": 6.51, "stable_charges": null, "transition_levels": [{"charges": "+2/+1", "above_valence_band_eV": null, "below_conduction_band_eV": null}, {"charges": "+1/0", "above_valence_band_eV": null, "below_conduction_band_eV": null}, {"charges": "0/-1", "above_valence_band_eV": 1.44, "below_conduction_band_eV": 5.07, "kind": "hole localised at the defect"}], "formation_energy_with_fermi_level_at_valence_band_top_eV": {"+2": 0.94, "+1": null, "0": 1.8, "-1": 3.24}, "formation_energy_with_fermi_level_in_mid_gap_eV": -0.01, "growth_for_these_energies": {"favours_the_defect": "most", "chemical_potentials_from_elements_at_0_K_eV": {"Al": -6.86, "Si": -7.69}, "in_equilibrium_with": ["O₂ gas at 1000 K and 1 bar", "solid Y₂O₃ from the Materials Project", "solid YAlO₃ from the Materials Project"]}, "unpaired_electrons": {"+2": 1, "+1": 0, "0": 1, "-1": 0}, "capture_of_a_carrier": {"charge_before": 0, "captures": "electron", "zero_phonon_line_eV": 5.07, "relaxation_energy_eV": 1.24, "mean_phonon_energy_meV": 60, "huang_rhys_factor": 20.8, "classical_barrier_to_nonradiative_capture_eV": 2.97, "emission_peak_if_radiative_eV": 3.83, "emission_width_at_300_K_eV": 0.71}}, "structure": {"cell": {"a": 14.431, "b": 6.739, "c": 10.426, "beta": 122.2}, "sites": [["Y", "8f", 0.0367, 0.2446, 0.4653], ["Y", "8f", 0.1416, 0.1234, 0.8352], ["Si", "8f", 0.1814, 0.4094, 0.3075], ["O", "8f", 0.0178, 0.0954, 0.8974], ["O", "8f", 0.0898, 0.4978, 0.1415], ["O", "8f", 0.1191, 0.2133, 0.3206], ["O", "8f", 0.2036, 0.1466, 0.6751], ["O", "8f", 0.2005, 0.4319, 0.9371]], "relaxed_in": "r²SCAN", "starting_structure": "a measured one from the Crystallography Open Database"}, "ground_state": {"method": "r²SCAN", "program": "our DFT code", "energy_above_hull_meV_per_atom": 0, "magnetic_order": "none"}, "notes_on_the_results": {"notes": ["Aligned by the mean electrostatic potential, HSE06's valence-band top lies 0.76 eV below r²SCAN's, and its conduction-band bottom 0.29 eV above r²SCAN's, whose gap is 5.45 eV with the supercell's settings. Unless it is said below, a deep level stays put while those edges move, so its depth changes by that edge's shift.", "With r²SCAN, VASP also relaxed the states that are stable or nearly so in a larger supercell, of 192 atoms whose images lie 13.5 Å apart, and corrected them likewise. That changed their energies by +0.12 eV at +2, +0.03 eV at +1, 0.00 eV at 0 with the hole trapped and +0.02 eV at −1. The results include those changes, while the structures, the relaxation that follows a capture and any other state's energy are the first cell's. Counting from the valence-band top, the first cell alone gave (+2/0) unsettled at 0.49 eV; (0/−1) at 1.42 eV.", "The charges' crossing (+2/−1) lies 0.77 eV above the valence-band top. At the level (0/−1) the hole is localised on a single O (one with 1 Al and 2 Y neighbours). Its energy is taken from the orbital that it empties, in the distorted cell with that orbital filled, since r²SCAN would spread it out, and moves with the valence-band top from r²SCAN to HSE06.", "At a charge of −1, it has 4 O at 1.73 to 1.75 Å, where Si had 4 O at 1.62 to 1.64 Å. At a charge of +2, with one unpaired electron and 86% of the atoms' spin on two O, it has 4 O at 1.70 to 1.86 Å, where Si had 4 O at 1.62 to 1.64 Å (of which 1 O is now 2.44 Å away), and lies 0.8 Å off the site, and 3 O atoms have moved 0.7 to 1.0 Å off their sites. At a charge of 0 the defect has the localised hole. 76% of its orbital is on one O. The O's bond to Al, of 1.73 Å, lengthens by 0.06 Å, and its 2 bonds to Y, of 2.19 to 2.23 Å, lengthen by between 0.13 and 0.19 Å.", "At a charge of 0 the defect can capture an electron from the conduction-band bottom, which frees 5.07 eV. The atoms then move, by 2.6 amu^½ Å in mass-weighted distance, and give 1.24 eV to phonons, so the emission peaks at 3.83 eV. Of that relaxation, 0.39 eV is the correction for the cell's size, mostly for the ions' polarisation beyond it. The motion and its forces are only those within the cell. By the forces that set off that motion, the phonons' mean energy is 60 meV, and so the Huang–Rhys factor is 21. That makes the band 0.64 eV wide at half its height in the cold, and 0.71 eV at 300 K. The two states' parabolas cross 3.0 eV up, which is the classical barrier to capture without light. Any error in HSE06's gap passes into these energies. Stiff modes rule the phonons' mean energy, so the Huang–Rhys factor is a lower bound. The electron is taken from its band's edge, though by this method it first traps itself in this crystal, by 0.25 eV, which would lower the zero-phonon line by as much. In our tests in GaN, this method's emission peaks were 0.15 to 0.9 eV too low.", "The closed shell at a charge of +1 came out unstable beside a stable open one, from whose structure it wasn't started. So a lower form or spin of it may have been missed, and its energy and levels aren't settled. By this method a hole also traps itself in the perfect crystal, by 0.97 eV, so no more than the rest of its depth binds it to the defect.", "These numbers aren't settled, and are only for information. The charges that came out stable are +2, 0 and −1. With the Fermi level at the valence-band top, the formation energy came out at 1.67 eV at a charge of +1. Counted from the valence-band top, the runs put the level (+2/0) at 0.43 eV.", "O₂ is taken as no richer than at 1000 K and 1 bar, and all else is at 0 K. With the Fermi level less than 3.27 eV below the conduction-band bottom its energy is below zero, so it would form until it had pushed the Fermi level back.", "Its structure at a charge of +1 isn't described here, and may differ by bonds that are broken or made. Only the nearest neighbours are listed, so longer bonds may be left out. HSE06 often makes so wide a gap too narrow, by a few tenths of an eV or, in the widest, by over 2 eV, so levels may lie further from one edge or both than is given, and one just inside the true gap may be missed. The edges' error also passes into the formation energies of charged states, and of those with a shallow or localised carrier."]}, "run_times": {"this_property": ["Our DFT code, r²SCAN single point (32 atoms, 30 k-points): 17 s on 4 vCPUs (Intel Xeon 6975P-C).", "Our DFT code, HSE06 single point with band energies (32 atoms, 16 k-points, bands at 4 k-points): 2.1 min on 16 vCPUs (AMD EPYC).", "Our DFT code, r²SCAN single point with band energies (32 atoms, 60 k-points, bands at 4 k-points): 10 s on 16 vCPUs (AMD EPYC).", "Our DFT code, r²SCAN DFPT Γ-point phonons, permittivity and Born charges with their ground state (32 atoms, 30 k-points, further k-points of its own for the field's response): 86 s on 16 vCPUs (AMD EPYC).", "pydefect, finite-size charge corrections, 43 runs: 2 to 6 s each on 4 vCPUs, summing to 1.9 min.", "Its runs, timed or not, include those on the perfect crystal, and any on an element, but not those behind its hull of competing phases."]}}